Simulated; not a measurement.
{"formula": "RbBi", "space_group": "P2_1/c", "property": "effective masses", "method": {"name": "r²SCAN+rVV10 without spin–orbit coupling or phonons, as the bare bands' conductivity masses, averaged over each edge's carriers at 300 K", "program": "The DFT code and BoltzTraP2 26.3.1", "known_error": "Without spin–orbit coupling, masses in compounds of Tl, Pb, Bi, Po or At can be far off, and in our tests on two lead chalcogenides were about four times the measured ones or more."}, "notes": ["A carrier's mass is the harmonic mean over directions.", "The distance to the next band is the least at one k-point, among the states within 0.1 eV of the edge.", "Spin–orbit coupling on its heavy atoms can change the masses markedly.", "Coordinates of k are in the reciprocal axes of the conventional cell.", "The remaining notes are on the crystal's structure and ground state.", "The ground state's band edges weren't searched for again with spin–orbit coupling, so its gap with that may be too wide. The ground state's two gaps alone don't show whether spin–orbit coupling has inverted the bands.", "Without spin–orbit coupling, the gap in r²SCAN+rVV10 of a compound of Pb, Bi or Po can be far wider than the real one, as it is in PbTe and Bi₂Te₃.", "With spin–orbit coupling a gap in r²SCAN+rVV10 is usually too narrow, unless the bands are inverted, so it needn't be nearer the real one than the gap without."], "caution": "Some of these results are doubtful; see the notes after them.", "structure": {"cell": {"a": 14.756, "b": 7.439, "c": 13.919, "beta": 113.95}, "sites": [["Rb", "4e", 0.1051, 0.1985, 0.4682], ["Rb", "4e", 0.1556, 0.5772, 0.6869], ["Rb", "4e", 0.3485, 0.6283, 0.0487], ["Rb", "4e", 0.3807, 0.1337, 0.8603], ["Bi", "4e", 0.077, 0.7025, 0.3827], ["Bi", "4e", 0.1048, 0.0684, 0.7313], ["Bi", "4e", 0.3918, 0.1139, 0.1358], ["Bi", "4e", 0.4279, 0.6506, 0.8146]], "relaxed_in": "r²SCAN+rVV10", "starting_structure": "a calculated one from the Materials Project"}, "values": {"electron_mass_mₑ": 0.76, "electron_masses_by_direction_mₑ": {"along b": 0.38, "at 7° from c": 1.2, "at 7° from the normal to the bc plane": 2.0}, "electron_density_of_states_mass_mₑ": 1.1, "effective_density_of_conduction_states_at_300_K_per_cm3": 2.9e+19, "conduction_bottom_at": "near k = (0.39, 0, 0.08)", "distance_to_the_next_conduction_band_eV": 0.02, "hole_mass_mₑ": 1.6, "hole_masses_by_direction_mₑ": {"along b": 0.63, "at 4° from c": 4.5, "at 4° from the normal to the bc plane": 8.0}, "hole_density_of_states_mass_mₑ": 2.6, "effective_density_of_valence_states_at_300_K_per_cm3": 1e+20, "valence_top_at": "near k = (0.33, 0, −0.5)", "distance_to_the_next_valence_band_eV": 0.0}, "ground_state": {"method": "r²SCAN+rVV10", "program": "dft", "energy_above_hull_meV_per_atom": 0, "magnetic_order": "none"}, "notes_on_the_results": {"notes": ["Spin–orbit coupling may invert these bands, which would make these masses false.", "The remaining notes are on the crystal's structure and ground state.", "Learned potentials relaxed some other structures of this formula and put them higher, and DFT didn't calculate them, so one may still be lower."]}, "run_times": {"this_property": ["r²SCAN+rVV10 single point with band energies, 7 runs (32 atoms, 24 k-points): from 9 s (bands at 2 k-points) to 3.0 min (bands at 320 k-points) on 16 vCPUs (AMD EPYC), summing to 11 min.", "BoltzTraP2, band interpolation and Boltzmann transport (32 atoms, 11 bands, 566 irreducible k-points): 8 s on 4 vCPUs (Intel Xeon).", "Together these used 3.0 vCPU-hours."]}}